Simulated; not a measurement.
{"formula": "Bi2CuScSe5", "space_group": "Cmc2_1", "property": "refractive index and optical absorption", "method": {"name": "r²SCAN+rVV10 by independent particles, moved to HSE06's gap, without excitons, local fields, phonons or spin–orbit coupling", "program": "dft", "known_error": "In our tests on 54 crystals with direct gaps over 1.2 eV, it missed the refractive index measured below the gap by 3% on average, while Abbe numbers were about a quarter too high, and absorption near the edge was often only half the measured."}, "notes": ["If p, d or f levels of Bi form a band edge, spin–orbit coupling mixes them, which can brighten a weak or forbidden transition, though not one that parity forbids, and can shrink the spread between polarisations.", "The onsets share the error of HSE06's gap. In our tests on 56 compounds of Tl, Pb or Bi, HSE06 without spin–orbit coupling missed the measured gap by 0.5 eV on average, and was usually too wide.", "The remaining notes are on the crystal's structure and ground state.", "The ground state's band edges weren't searched for again with spin–orbit coupling, so its gap with that may be too wide. The ground state's two gaps alone don't show whether spin–orbit coupling has inverted the bands.", "r²SCAN+rVV10 puts Cu's and Ag's filled d levels too high, so such a compound's gap is typically 0.6 to 1.1 eV too narrow, and can close.", "With spin–orbit coupling a gap in r²SCAN+rVV10 is usually too narrow, unless the bands are inverted, so it needn't be nearer the real one than the gap without."], "caution": "Some of these results are doubtful; see the notes after them.", "structure": {"cell": {"a": 3.994, "b": 18.183, "c": 12.387}, "sites": [["Bi", "4a", 0, 0.0962, 0], ["Bi", "4a", 0, 0.1402, 0.4013], ["Cu", "4a", 0, 0.4231, 0.1891], ["Sc", "4a", 0, 0.1968, 0.7358], ["Se", "4a", 0, 0.0503, 0.7875], ["Se", "4a", 0, 0.2909, 0.3893], ["Se", "4a", 0, 0.3062, 0.0926], ["Se", "4a", 0, 0.3501, 0.7444], ["Se", "4a", 0, 0.4922, 0.0246]], "relaxed_in": "r²SCAN+rVV10", "starting_structure": "a calculated one from the Alexandria database"}, "values": {"refractive_index_at_long_wavelengths": 3.4, "electronic_permittivity": 11.6, "refractive_index_at_589_nm": 4.3, "refractive_index_at_589_nm_by_polarisation": {"along a": 4.21, "along b": 4.31, "along c": 4.38}, "birefringence_at_long_wavelengths": 0.078, "birefringence_at_589_nm": 0.171, "abbe_number": null, "onset_of_direct_absorption_at_1_per_μm_eV": 1.6, "onset_above_band_gap_eV": 0.37, "onset_of_direct_absorption_at_10_per_μm_eV": 2.16, "direct_absorption_at_589_nm_per_μm": 9.2, "efficiency_of_an_ideal_solar_cell_0.5_μm_thick_by_direct_absorption_percent": 21.9}, "ground_state": {"method": "r²SCAN+rVV10", "program": "dft", "energy_above_hull_meV_per_atom": 28, "magnetic_order": "none"}, "notes_on_the_results": {"notes": ["Every transition is moved up by 0.50 eV, which makes the least direct gap 1.23 eV, as in HSE06. That is also its band gap.", "The transition across r²SCAN+rVV10's least direct gap, at Γ, is forbidden or nearly so: its Kane energy 2|p|²/m is under 0.01 eV. The first transition at that point whose mean Kane energy is 1 eV or more lies 1.05 eV higher.", "Direct absorption that is under 1 per μm, but can still matter in a thick piece, begins at the least direct gap of 1.23 eV.", "Some polarisation reaches 1 per μm at 1.57 eV, and at 1.67 eV all of them do, a spread of 0.09 eV. By axis, it is first reached at 1.57 eV along a, 1.67 eV along b and 1.57 eV along c.", "Up to 8 eV, the mean ε₂, smoothed by 0.1 eV, has a peak of 19 at 3.2 eV.", "Light of 589 nm lies above the direct gap, so the index there is the real part of a complex one, which we haven't tested and which can change fast with the wavelength. The mean index rises by 0.3490 from 656 to 486 nm, for an Abbe number of 9.5, which doesn't count, since the crystal absorbs at or near those wavelengths.", "Sunlight (AM1.5G) offers 38.6 mA/cm² above the band gap of 1.23 eV, of which a film 500 nm thick on a mirror, with no reflection at its front, absorbs 25.8. With only the radiative loss of a perfect absorber with that gap, a film's efficiency would be 21.9%.", "Spin–orbit coupling, which is left out, narrows the least direct gap by 0.36 eV, and may move the onsets by as much. The absorption at 589 nm could then be much stronger. A solar cell's efficiency could be far from this one."]}, "run_times": {"this_property": ["HSE06 single point with band energies (18 atoms, 60 k-points, bands at 5 k-points): 64 s on 32 vCPUs (AMD EPYC).", "HSE06 single point (18 atoms, 60 k-points): 44 s on 32 vCPUs (Intel Xeon).", "r²SCAN+rVV10 single point with independent-particle optics (18 atoms, 80 k-points, 232 bands, k·p interpolation between the k-points): 58 s on 16 vCPUs (AMD EPYC).", "r²SCAN+rVV10 single point with independent-particle optics (18 atoms, 80 k-points, 1 k-point for the optics, 37 empty bands): 52 s on 16 vCPUs (AMD EPYC).", "Together these used 87 vCPU-minutes."]}}